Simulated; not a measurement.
{"formula": "Sn6SbAs2Te3", "space_group": "C2/m", "property": "orbital make-up of the electronic states", "method": {"name": "r²SCAN+rVV10, with Löwdin's projections of the states", "program": "our DFT code", "known_error": "In our tests on 61 crystals, our DFT code and VASP agreed within 0.05 eV on a centre and 1 point on a share nine times in ten, but another choice of orbitals often changes a share by 10 to 60% of itself, and typically moves a centre by 0.1 eV, or by 0.3 for an early metal's d and 0.7 for a metal's p."}, "notes": ["Our DFT code projects the states on free atoms' orbitals, made orthogonal by Löwdin's method, and our own script averages over energy, so counts and shares are approximate.", "A shell's centre is the mean energy of the middle 80% of its filled states, over all its element's atoms, and its marks are the means around their 10% and 90% points. Its count includes its share of the bonds, so a formally empty shell has one too.", "Energies are from the Fermi level, and states are counted down to −17 eV. A shell may have gaps between its marks, so its centre is a mean and needn't be a level. Weight in a distant band can pull a mark far out, and the centre too.", "Densities of states are of both spins, and are converged to about 5%, except beside narrow peaks and in dips. Those at the Fermi level are averaged over about 0.1 eV, so beside a steep edge they take in its tail.", "The rest of the states lies in shells that aren't named, such as most elements' outer s, or in no orbital, as between the atoms.", "These states are calculated without spin–orbit coupling, which would split Sb 5p, Sn 5p and Te 5p."], "structure": {"cell": {"a": 7.413, "b": 12.727, "c": 7.511, "beta": 108.65}, "sites": [["Sn", "4i", 0.2743, 0, 0.7772], ["Sn", "8j", 0.2505, 0.3261, 0.772], ["Sb", "2a", 0, 0, 0], ["As", "4g", 0, 0.3325, 0], ["Te", "2d", 0, 0.5, 0.5], ["Te", "4h", 0, 0.1629, 0.5]], "relaxed_in": "r²SCAN+rVV10", "starting_structure": "a calculated one from the Alexandria database"}, "values": {"filled_shells": {"Sn 5s": {"electrons_per_atom": 1.7, "centre_eV": -6.51, "lower_mark_eV": -10.2, "upper_mark_eV": -1.3}, "Sn 5p": {"electrons_per_atom": 2.1, "centre_eV": null, "lower_mark_eV": null, "upper_mark_eV": -0.9}, "Sb 5s": {"electrons_per_atom": 1.6, "centre_eV": -9.31, "lower_mark_eV": -10.7, "upper_mark_eV": -4.5}, "Sb 5p": {"electrons_per_atom": 3.4, "centre_eV": -3.04, "lower_mark_eV": -7.4, "upper_mark_eV": -0.6}, "As 4s": {"electrons_per_atom": 1.7, "centre_eV": -10.8, "lower_mark_eV": -12.3, "upper_mark_eV": -5.3}, "As 4p": {"electrons_per_atom": 3.6, "centre_eV": -3.18, "lower_mark_eV": -7.4, "upper_mark_eV": -0.8}, "Te 5s": {"electrons_per_atom": 1.8, "centre_eV": -11.45, "lower_mark_eV": -12.5, "upper_mark_eV": -6.9}, "Te 5p": {"electrons_per_atom": 4.2, "centre_eV": -3.04, "lower_mark_eV": -6.6, "upper_mark_eV": -0.9}}, "states_at_the_fermi_level_per_eV_per_atom": 0.53, "mean_states_per_eV_per_atom_in_ranges_from_the_fermi_level": {"−1.5 to 0 eV": 0.47, "−0.3 to 0 eV": 0.51, "0 to 0.3 eV": 0.44, "0 to 1.5 eV": 0.3}, "shares_at_the_fermi_level_percent": {"Te 5p": 26, "Sn 5p": 22, "Sn 5s": 20, "As 4p": 15, "Sb 5p": 12, "Te 5s": 1, "As 4s": 1, "the rest": 3}, "states_at_the_fermi_level_per_eV_per_atom_of_its_element": {"Sn 5s": 0.22, "Sn 5p": 0.23, "Sb 5s": 0.028, "Sb 5p": 0.76, "As 4s": 0.026, "As 4p": 0.49, "Te 5s": 0.019, "Te 5p": 0.55}}, "ground_state": {"method": "r²SCAN+rVV10", "program": "our DFT code", "energy_above_hull_meV_per_atom": 40, "magnetic_order": "none"}, "notes_on_the_results": {"notes": ["Part of Sn 5p lies far down, among the s bands, which pull its lower mark down to −11.1 eV, and can pull its centre too, which comes out at −3.93 eV, so neither is given as a value.", "Within 1.5 eV of the Fermi level the density of states, per eV and atom and averaged over about 0.1 eV, is highest (0.66) at the upper end of that range. Within 1.5 eV of the Fermi level it is lowest (0.056) at +0.90 eV."]}, "run_times": {"this_property": ["Our DFT code, r²SCAN+rVV10 single point with density of states (12 atoms, 180 k-points, 1,089-point k-mesh for the density of states): 57 s on 16 vCPUs (AMD EPYC)."]}}